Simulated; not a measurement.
{"formula": "La8P3OSe4", "space_group": "R-3m", "property": "orbital make-up of the electronic states", "method": {"name": "r²SCAN+rVV10, with Löwdin's projections of the states", "program": "our DFT code", "known_error": "In our tests on 61 crystals, our DFT code and VASP agreed within 0.05 eV on a centre and 1 point on a share nine times in ten, but another choice of orbitals often changes a share by 10 to 60% of itself, and typically moves a centre by 0.1 eV, or by 0.3 for an early metal's d and 0.7 for a metal's p."}, "notes": ["Our DFT code projects the states on free atoms' orbitals, made orthogonal by Löwdin's method, and our own script averages over energy, so counts and shares are approximate.", "A shell's centre is the mean energy of the middle 80% of its filled states, over all its element's atoms, and its marks are the means around their 10% and 90% points. Its count includes its share of the bonds, so a formally empty shell has one too.", "What a shell has below the lowest energy that is counted, as in the 2s bands of N, O and F, is left out, so its count can be short.", "Energies are from the Fermi level, and states are counted down to −12 eV. A shell may have gaps between its marks, so its centre is a mean and needn't be a level. Weight in a distant band can pull a mark far out, and the centre too.", "Densities of states are of both spins, and are converged to about 5%, except beside narrow peaks and in dips. Those at the Fermi level are averaged over about 0.1 eV, so beside a steep edge they take in its tail.", "The rest of the states lies in shells that aren't named, such as most elements' outer s, or in no orbital, as between the atoms. Most metals' empty p shells aren't projected on, so their neighbours' counts and shares take in part of that weight.", "The d shell of La is wide enough to take in part of the neighbours' states, so its weight in the filled states and at the Fermi level can be too high.", "The f shell of La is empty in the free atom, so its count is mixed in from other states, and its weight in the filled states and at the Fermi level depends much on the projection.", "These states are calculated without spin–orbit coupling, which would split Se 4p."], "values": {"filled_shells": {"La 5d": {"electrons_per_atom": 1.9, "centre_eV": -2.92, "lower_mark_eV": -6.2, "upper_mark_eV": -0.3}, "La 4f": {"electrons_per_atom": 0.2, "centre_eV": -2.42, "lower_mark_eV": -4.8, "upper_mark_eV": -0.2}, "P 3p": {"electrons_per_atom": 3.7, "centre_eV": -2.69, "lower_mark_eV": -3.6, "upper_mark_eV": -2.3}, "O 2p": {"electrons_per_atom": 4.9, "centre_eV": -4.5, "lower_mark_eV": -4.9, "upper_mark_eV": -3.8}, "Se 4p": {"electrons_per_atom": 4.5, "centre_eV": -4.09, "lower_mark_eV": -4.9, "upper_mark_eV": -3.0}}, "states_at_the_fermi_level_per_eV_per_atom": 0.38, "mean_states_per_eV_per_atom_in_ranges_from_the_fermi_level": {"−1.5 to 0 eV": 0.21, "−0.3 to 0 eV": 0.38, "0 to 0.3 eV": 0.46, "0 to 1.5 eV": 0.73}, "shares_at_the_fermi_level_percent": {"La 5d": 75, "La 4f": 13, "Se 4p": 4, "P 3p": 3, "O 2p": 1, "the rest": 4}, "states_at_the_fermi_level_per_eV_per_atom_of_its_element": {"La 5d": 0.57, "La 4f": 0.1, "P 3p": 0.059, "O 2p": 0.033, "Se 4p": 0.06}}, "structure": {"cell": {"a": 8.362, "c": 21.004}, "sites": [["La", "6c", 0, 0, 0.2449], ["La", "18h", 0.1603, 0.8397, 0.5746], ["P", "9d", 0.5, 0, 0.5], ["O", "3b", 0, 0, 0.5], ["Se", "3a", 0, 0, 0], ["Se", "9e", 0.5, 0, 0]], "relaxed_in": "r²SCAN+rVV10", "starting_structure": "a calculated one from the Alexandria database"}, "ground_state": {"method": "r²SCAN+rVV10", "program": "our DFT code", "energy_above_hull_meV_per_atom": 72, "magnetic_order": "none"}, "notes_on_the_results": {"notes": ["Within 1.5 eV of the Fermi level the density of states, per eV and atom and averaged over about 0.1 eV, is highest (1.47) at the upper end of that range. Unaveraged, it is under 0.002, as in a gap or a very light band, from about −1.97 to −1.42 eV."]}, "run_times": {"this_property": ["Our DFT code, r²SCAN+rVV10 single point with density of states (16 atoms, 5×5×5 k-mesh, 10×10×10 k-mesh for the density of states): 92 s on 16 vCPUs (Intel Xeon)."]}}